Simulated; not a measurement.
{"formula": "C15H18N2O4S", "space_group": "P-1", "property": "orbital make-up of the electronic states", "method": {"name": "r²SCAN+rVV10, with Löwdin's projections of the states", "program": "our DFT code", "known_error": "In our tests on 61 crystals, our DFT code and VASP agreed within 0.05 eV on a centre and 1 point on a share nine times in ten, but another choice of orbitals often changes a share by 10 to 60% of itself, and typically moves a centre by 0.1 eV, or by 0.3 for an early metal's d and 0.7 for a metal's p."}, "notes": ["Our DFT code projects the states on free atoms' orbitals, made orthogonal by Löwdin's method, and our own script averages over energy, so counts and shares are approximate.", "A shell's centre is the mean energy of the middle 80% of its filled states, over all its element's atoms, and its marks are the means around their 10% and 90% points. Its count includes its share of the bonds, so a formally empty shell has one too.", "What a shell has below the lowest energy that is counted, as in the 2s bands of N, O and F, is left out, so its count can be short.", "Energies are from the valence-band top, and states are counted down to −12 eV. A shell may have gaps between its marks, so its centre is a mean and needn't be a level. Weight in a distant band can pull a mark far out, and the centre too.", "The shares of the highest filled and the lowest empty state are means over any states that are degenerate with them. Those within 0.3 eV can differ, since a flatter band nearby can outweigh that state.", "The rest of the states lies in shells that aren't named, such as most elements' outer s, or in no orbital, as between the atoms.", "The remaining notes are on the crystal's structure and ground state.", "In a crystal of molecules, the gap in r²SCAN+rVV10 was typically 35 to 45% narrower than by G₀W₀ in our tests."], "caution": "The crystal's structure or ground state is in some doubt; see the notes after the results.", "structure": {"cell": {"a": 6.241, "b": 10.602, "c": 11.433, "alpha": 75.77, "beta": 89.22, "gamma": 81.74}, "sites": [["C", "2i", 0.004, 0.045, 0.16], ["C", "2i", 0.0787, 0.4764, 0.2421], ["C", "2i", 0.1056, 0.5657, 0.3246], ["C", "2i", 0.1123, 0.4731, 0.846], ["C", "2i", 0.1128, 0.6741, 0.6105], ["C", "2i", 0.1928, 0.9738, 0.7681], ["C", "2i", 0.2319, 0.0987, 0.7052], ["C", "2i", 0.2544, 0.852, 0.4738], ["C", "2i", 0.2863, 0.4502, 0.1755], ["C", "2i", 0.344, 0.8623, 0.7673], ["C", "2i", 0.3149, 0.9397, 0.0841], ["C", "2i", 0.4222, 0.1091, 0.642], ["C", "2i", 0.425, 1.0025, 0.3583], ["C", "2i", 0.4133, 0.8021, 0.0825], ["C", "2i", 0.4656, 0.1266, 0.2946], ["H", "2i", 0.031, 0.1273, 0.4398], ["H", "2i", 0.0415, 0.417, 0.6256], ["H", "2i", 0.0805, 0.3826, 0.9096], ["H", "2i", 0.1425, 0.6597, 0.2697], ["H", "2i", 0.1312, 0.5454, 0.8973], ["H", "2i", 0.1157, 0.1843, 0.7065], ["H", "2i", 0.2405, 0.5231, 0.3884], ["H", "2i", 0.2618, 0.4522, 0.7999], ["H", "2i", 0.2723, 0.3773, 0.1243], ["H", "2i", 0.2631, 0.9997, -0.0057], ["H", "2i", 0.3081, 0.7671, 0.8174], ["H", "2i", 0.3159, 0.5414, 0.1128], ["H", "2i", 0.2977, 0.7553, 0.0431], ["H", "2i", 0.3466, 0.211, 0.2948], ["H", "2i", 0.4241, 0.4162, 0.2387], ["H", "2i", 0.4252, 0.991, 0.122], ["H", "2i", 0.4413, 0.1958, 0.9718], ["H", "2i", 0.4585, 0.7437, 0.1737], ["O", "2i", 0.0553, 0.3432, 0.318], ["O", "2i", 0.0492, 0.1513, 0.1053], ["O", "2i", 0.1263, 0.9302, 0.1588], ["O", "2i", 0.2651, 0.5919, 0.601], ["N", "2i", 0.0936, 0.8034, 0.5449], ["N", "2i", 0.243, 0.9779, 0.4238], ["S", "2i", 0.4871, 0.7507, 0.4451]], "relaxed_in": "r²SCAN+rVV10", "starting_structure": "a measured one from the Crystallography Open Database"}, "values": {"filled_shells": {"C 2p": {"electrons_per_atom": 2.7, "centre_eV": -4.98, "lower_mark_eV": -8.8, "upper_mark_eV": -1.9}, "H 1s": {"electrons_per_atom": 0.7, "centre_eV": -5.09, "lower_mark_eV": -9.4, "upper_mark_eV": -2.9}, "O 2p": {"electrons_per_atom": 4.5, "centre_eV": -4.08, "lower_mark_eV": -8.2, "upper_mark_eV": -1.3}, "N 2p": {"electrons_per_atom": 3.5, "centre_eV": -4.94, "lower_mark_eV": -9.8, "upper_mark_eV": -1.1}, "S 3p": {"electrons_per_atom": 3.8, "centre_eV": -3.49, "lower_mark_eV": -7.5, "upper_mark_eV": -0.7}}, "shares_within_0.3_eV_of_the_valence_band_top_percent": {"C 2p": 57, "N 2p": 29, "O 2p": 9, "S 3p": 3, "the rest": 1}, "shares_within_0.3_eV_of_the_conduction_band_bottom_percent": {"C 2p": 73, "O 2p": 16, "S 3p": 5, "N 2p": 3, "H 1s": 1, "the rest": 4}, "shares_of_the_highest_filled_state_percent": {"C 2p": 59, "N 2p": 29, "O 2p": 9, "S 3p": 1, "the rest": 1}, "shares_of_the_lowest_empty_state_percent": {"C 2p": 71, "O 2p": 15, "S 3p": 5, "N 2p": 4, "the rest": 4}}, "ground_state": {"method": "r²SCAN+rVV10", "program": "our DFT code", "energy_above_hull_meV_per_atom": 157, "magnetic_order": "none"}, "notes_on_the_results": {"notes": ["The remaining notes are on the crystal's structure and ground state.", "The crystal's relaxation moved far from the starting structure.", "Its volume ends 8% smaller than in the measured structure from which it began. The calculation leaves out thermal and zero-point expansion."]}, "run_times": {"this_property": ["Our DFT code, r²SCAN+rVV10 single point with density of states (80 atoms, 36 k-points, 270-point k-mesh for the density of states): 3.4 min on 16 vCPUs (AMD EPYC)."]}}